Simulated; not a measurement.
{"formula": "W2B", "space_group": "I4/mcm", "property": "core-level shift in X-ray photoemission", "of": {"line": "W 4f", "reference": "tungsten, in space group 229"}, "method": {"name": "r²SCAN without spin–orbit coupling, with a core electron lifted to the Fermi level on one atom in a supercell of 48 atoms, and the valence electrons relaxed (ΔSCF). Our own script subtracts the reference crystal's result", "program": "VASP 6.6.1", "known_error": "In our tests on 43 lines of metals it missed the measured shifts by 0.3 eV on average, and Pd's and Pt's in intermetallics were about 0.6 too high."}, "notes": ["A positive shift is a higher binding energy than the reference's. The initial-state part is from the level's depth in the ground state, and the screening part is positive where the hole is screened less well than in the reference. Satellites, vibrations and surfaces are left out.", "The level's depth is from the crystal's own cell, and the screening part from two runs of the supercell with the same settings, with the hole and without. There the hole's atom is a species of its own, and the others may have softer PAW files.", "The reference was calculated at its measured structure."], "structure": {"cell": {"a": 5.561, "c": 4.758}, "sites": [["W", "8h", 0.1699, 0.6699, 0], ["B", "4a", 0, 0, 0.25]], "relaxed_in": "r²SCAN", "starting_structure": "a measured one from the Crystallography Open Database"}, "values": {"binding_energy_from_the_fermi_level_eV": 31.3, "binding_energy_shift_eV": -0.1, "initial_state_part_eV": 0.0, "screening_part_eV": -0.09, "counted_from": "the Fermi level", "reference_counted_from": "the Fermi level"}, "ground_state": {"method": "r²SCAN", "program": "our DFT code", "energy_above_hull_meV_per_atom": 0, "magnetic_order": "none"}, "run_times": {"this_property": ["VASP, r²SCAN ground state with its core levels, 2 runs: 26 s (1 atom, 24×24×24 k-mesh) and 40 s (6 atoms, 11×11×11 k-mesh) on 16 vCPUs (AMD EPYC).", "VASP, r²SCAN ΔSCF core-level binding energy from a ground state and a core-hole run, 2 runs: 5.2 min (27 atoms, 4×4×4 k-mesh) and 6.7 min (48 atoms, 45 k-points) on 16 vCPUs.", "Together these used 3.5 vCPU-hours.", "Its runs, timed or not, include those on its reference."]}}